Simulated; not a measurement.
{"formula": "TiTa3Al2C2", "space_group": "P3m1", "property": "optical response and colour of a metal", "method": {"name": "r²SCAN", "program": "dft", "known_error": "In our tests on 21 metals, its reflectance near 633 nm missed the measured one by 4 percentage points in the median, but by 19 to 28 in copper, TiN and AuAl₂, and in an earlier test by 38 in VN."}, "notes": ["The spectrum is that of independent particles, without local fields or spin–orbit coupling. The free electrons' damping isn't calculated, but taken as 0.1 eV. The transitions between bands are smeared by 0.1 eV, and their lifetimes, which would smooth peaks and dips, are left out.", "A reflectance is a flat surface's at normal incidence, and the colour is that of its mirror reflection in daylight. They and ε are means over polarisations. The film is free-standing and has that mean ε, and the sunlight is AM1.5G. The sphere is far smaller than the wavelength, and a value for a range is a mean over photon energy. The dip is the lowest clear local minimum from 390 to 750 nm, and its place is only rough.", "The lowest plasmon is taken as the first energy at which ε₁ rises through zero with an ε₂ under 2, or under 5 if that zero is sharp. The strongest peak of energy loss can lie far higher. Over 8 eV ε₁ often grazes zero, so the plasmon can be many eV wide, and another zero could have counted. Its energy hasn't been tested against measurement."], "values": {"unscreened_plasma_energy_of_free_electrons_eV": 3.96, "least_unscreened_plasma_energy_over_polarisations_eV": 2.14, "polarisation_of_plasmon_and_onset": "across c", "lowest_plasmon_eV": 20.25, "interband_onset_eV": null, "reflectance_percent": {"450 nm": 43, "550 nm": 42, "633 nm": 50, "650 nm": 52}, "permittivity_at_633_nm": {"ε1": 2.0, "ε2": 17}, "dip_in_reflectance": {"wavelength_nm": 520, "reflectance_percent": 42}, "interband_ε2": {"0.5 eV": 46, "0.75 eV": 27, "1 eV": 23, "1.25 eV": 22, "1.5 eV": 22, "2 eV": 16, "3 eV": 17, "5 eV": 10}, "colour_CIELAB": {"L*": 72, "a*": 5, "b*": 1, "C*": 5}, "sunlight_absorbed_by_an_opaque_piece_percent": 48, "daylight_through_a_10_nm_film_percent": 31, "width_of_hyperbolic_range_eV": 0.0, "absorption_of_a_small_sphere_in_water_um2_per_um3": {"400 to 700 nm": 13, "700 to 1350 nm": 5.3}, "mean_interband_ε2_from_800_to_2500_nm": 26}, "structure": {"cell": {"a": 3.065, "c": 13.911}, "sites": [["Ti", "1a", 0, 0, 0], ["Ta", "1a", 0, 0, 0.3229], ["Ta", "1b", "1/3", "2/3", 0.5037], ["Ta", "1b", "1/3", "2/3", 0.8257], ["Al", "1a", 0, 0, 0.6647], ["Al", "1b", "1/3", "2/3", 0.1609], ["C", "1c", "2/3", "1/3", 0.4131], ["C", "1c", "2/3", "1/3", 0.9174]], "relaxed_in": "r²SCAN", "starting_structure": "a calculated one from the Open Quantum Materials Database"}, "ground_state": {"method": "r²SCAN", "program": "dft", "energy_above_hull_meV_per_atom": 9, "magnetic_order": "none"}, "notes_on_the_results": {"notes": ["The free electrons' plasma energy is 3.96 eV (4.6 across c and 2.1 along c). The plasmon is given for light polarised across c, where the crystal conducts best. That polarisation's ε₁ first rises through zero at 1.28 eV, but with an ε₂ of 24 that is too damped to count as a plasmon. The lowest zero that is sharp, or has little loss, is the plasmon at 20.25 eV.", "Up to 8 eV, the mean ε₂ of the transitions between bands has local peaks of 17 at 3.1 eV and 13 at 5.4 eV. For light polarised across c, the ε₂ of the transitions between bands is already over 1 at 0.3 eV, the lowest energy that is looked at, so no onset is given. A clear window, in which it stays under 1 just above the plasmon, is looked for only where the plasmon lies under 5 eV.", "At 633 nm, by axis, ε is −1.2 + 15i across c and 8.2 + 20i along c.", "The absorption of a small sphere of it in water has no strong, clear peak between 0.5 and 5 eV, but rises to 41 μm² per μm³ by 5 eV. The sphere's plasmon needs ε₁ near −3.5 and a small ε₂.", "From 0.36 eV to 1.27 eV, ε₁ is negative for one polarisation and positive for another, and that is the widest of several such stretches. But to count as hyperbolic it has to be larger in size than ε₂ in both, and no such range is 0.05 eV wide. Within that stretch it comes nearest at 0.85 eV, where ε is −11 + 31i across c and 7.3 + 20i along c."]}, "run_times": {"this_property": ["r²SCAN single point with independent-particle optics (8 atoms, 784 k-points, 90 bands, k·p interpolation between the k-points): 82 s on 4 vCPUs (AMD EPYC)."]}}